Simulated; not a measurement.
{"formula": "ScPd2In2", "space_group": "P-3m1", "property": "Bader charges", "method": {"name": "r²SCAN, with Bader's analysis of the density", "program": "our DFT code", "known_error": "In our tests on over 100 crystals, our DFT code's and VASP's mean charges of an element differed by 0.01 e in the median, and by about 0.3 e at most, in perchlorates, where our DFT code's match a calculation with all the electrons."}, "notes": ["A Bader charge is not an oxidation state: in a salt it's usually smaller, and in an alloy it also counts how the atoms share the space.", "Our own script averages the atoms' charges, and gives any maximum of the density on a bond between two like atoms of a non-metal or metalloid to those atoms.", "Electrons between the atoms, as in an electride, count as an atom's unless the density has a maximum there."], "values": {"mean_charges_e": {"Sc": 1.62, "Pd": -1.09, "In": 0.27}, "mean_basin_volumes_Å3": {"Sc": 11.5, "Pd": 22.3, "In": 21.7}}, "structure": {"cell": {"a": 4.581, "c": 5.477}, "sites": [["Sc", "1a", 0, 0, 0], ["Pd", "2d", "1/3", "2/3", 0.1479], ["In", "2d", "1/3", "2/3", 0.6446]], "relaxed_in": "r²SCAN", "starting_structure": "a calculated one from the Alexandria database"}, "ground_state": {"method": "r²SCAN", "program": "our DFT code", "energy_above_hull_meV_per_atom": 6, "magnetic_order": "none"}, "run_times": {"this_property": ["Our DFT code, r²SCAN single point with Bader charges (5 atoms, 972 k-points): 14 s on 4 vCPUs (AMD EPYC)."]}}